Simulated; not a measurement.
{"formula": "Y6Rh2C", "space_group": "P2_1/c", "property": "plasma frequency and Fermi velocity", "method": {"name": "r²SCAN", "program": "The DFT code and BoltzTraP2 26.3.1", "known_error": "In our tests on 28 metals, its plasma frequencies missed the measured ones by 13% in the median and were mostly too high, most of all in the magnets Fe and FeSn, at 1.7 and 2.6 times the measured."}, "notes": ["BoltzTraP2 interpolated the bands from 2674 irreducible k-points. The sums over the Fermi surface are at 300 K, without spin–orbit coupling. The plasma frequency is Drude's, unscreened. All electrons are taken to have one mean free path λ, which isn't calculated. Correlations that make electrons heavier are left out."], "structure": {"cell": {"a": 6.552, "b": 7.068, "c": 11.397, "beta": 124.01}, "sites": [["Y", "4e", 0.1258, 0.0457, 0.2435], ["Y", "4e", 0.2347, 0.6969, 0.0629], ["Y", "4e", 0.368, 0.1727, 0.0588], ["Rh", "4e", 0.2883, 0.0913, 0.7552], ["C", "2a", 0, 0, 0]], "relaxed_in": "r²SCAN", "starting_structure": "a calculated one from the Alexandria database"}, "values": {"plasma_frequency_eV": 1.68, "rms_fermi_velocity_1e5_m_per_s": 2.07, "resistivity_times_mean_free_path_1e-16_ohm_m2": 38.4, "lowest_plasma_frequency_eV": 1.51, "highest_plasma_frequency_eV": 1.79, "resistivity_times_mean_free_path_along_best_axis_1e-16_ohm_m2": 34.2, "resistivity_times_mean_free_path_along_worst_axis_1e-16_ohm_m2": 47.5}, "ground_state": {"method": "r²SCAN", "program": "dft", "energy_above_hull_meV_per_atom": 23, "magnetic_order": "none"}, "notes_on_the_results": {"notes": ["The plasma frequency is 1.79 eV at 7° from a, 1.73 along b and 1.51 at 7° from the normal to the ab plane, with a root mean square of 1.68. On their own k-mesh, these sums have 0.61 states per eV and atom at the Fermi level.", "The resistivity times λ is 34.2 × 10⁻¹⁶ Ω m² at 7° from a, 35.9 along b and 47.5 at 7° from the normal to the ab plane, with a harmonic mean of 38.4."]}, "run_times": {"this_property": ["r²SCAN single point with band energies, 12 runs (18 atoms, 96 k-points): from 23 s (bands at 57 k-points) to 89 s (bands at 891 k-points) on 16 vCPUs (AMD EPYC), summing to 10 min.", "BoltzTraP2, band interpolation and Boltzmann transport, 5 runs (18 atoms): from 2 s (11 bands, 355 irreducible k-points) to 36 s (11 bands, 2,674 irreducible k-points) on 4 vCPUs (Intel Xeon), summing to 49 s.", "Together these used 2.7 vCPU-hours."]}}